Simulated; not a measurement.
{"fragment": "ScI3", "formula": "ScI3", "covered_by": "CH3CH(CH2)CH3*, 4 in the cell, or 3.4 a nm²", "abbreviations": {"CH3CH(CH2)CH3": "isobutyl, C4H9"}, "face": "Al₃Sc(111)", "about": "Part of a network of reactions for the thermal atomic layer deposition of Al3Sc on itself. The slab was cut from the crystal at rev-vdW-DF2's lattice (a = 4.094 Å), and is 7.3 Å thick, with its lowest 50% of atoms held and Al and Sc outermost. In rev-vdW-DF2 it had the lowest surface energy of 9 endings of 5 low-index faces that aren't polar, each in its smallest cell, at chemical potentials midway between those of the film's equilibria with its two neighbouring solids. In rev-vdW-DF2's tests of this slab with Cl, CO and an adatom, a finer k-mesh than the energies' moved an energy of adsorption by up to 0.03 eV (2.3%), a wider cell (where the site was the same) by 0.04 eV (2.8%), and more held layers by 0.11 eV (7.6%), where the percentages are of those energies' mean size.", "method": "Plane-wave PAW DFT in our DFT code. rev-vdW-DF2 made the structures and vibrations, from starts that learned potentials proposed, and r²SCAN+rVV10, optB88-vdW and RPBE are single points on those structures. optB88-vdW is close kin to rev-vdW-DF2, so their agreement shows little. RPBE has no dispersion, so it binds large fragments too weakly, to the slab and to each other. A star marks what is adsorbed. Energies are electronic, with no zero-point energy unless they say so. PET-MAD ran with D3 dispersion. The slab is Al48Sc16, with its lowest 32 atoms held, in a cell of 1.16 nm² by 27.5 Å, with a dipole correction. Its k-mesh is 2×2 shifted for structures and 3×3 shifted for energies, which are extrapolated from a Gaussian smearing of 0.2 eV. Each energy had a search for lower electronic states. rev-vdW-DF2's also tested for a magnet, and the other methods have spin only where it found one. In a bond or a structure the slab's atoms are marked (s) and the layer's (l), and z is from the slab's highest atom under the layer alone. Atoms count as bonded within 1.22 times the sum of their covalent radii plus 0.1 Å, and hollows of different stacking aren't told apart. Wavenumbers are with the slab held still, so by the reduced mass the stretch of a bond to one of its atoms is too low, by up to about half where that atom is much the lighter. The layer is held still too, so the stretch of a heavy atom's bond to one of its light atoms can be several times too low. The layer's copies are spectators, and whatever the equation names is added to them. Every structure has that same count, which stay whole on the slab but are arranged anew, and its energy is taken against the layer alone, as its own search arranged it, which needn't be the lowest way. What is added can squeeze the spectators into the rest of a small cell, which can cost more than on a wide face at this coverage. Only a metal atom that is added, bare or in a complex, may bond to spectators, and not if one of its ligands is their like. Any other bond to one counts as another species, and so as another step. Whether such a layer would form, or last at a process's temperature, isn't tested here.", "the_layer_alone_in_rev-vdW-DF2": {"copies_by_their_bonds": {"C to 1 Al and 1 Sc; H to 1 Sc": 4}}, "known_errors": ["Against 9 binding energies of H, O and small molecules on Ru, Rh and Ir, derived from measurements, the mean absolute error was 0.33 eV (29% of the mean size) in rev-vdW-DF2, 0.49 (43%) in r²SCAN+rVV10, 0.33 (29%) in optB88-vdW and 0.29 (25%) in RPBE. In rev-vdW-DF2, all of them were too strong. RPBE's error is mostly that of NH₃ and two alkanes, which it binds too weakly or not at all. In rev-vdW-DF2, 7 differences between them of over 0.2 eV (0.61 on average) were 25% off, and 100% had the right sign. So rev-vdW-DF2 missed our pass mark (0.2 eV and 25%, with differences under 50% off and 85% right in sign). Trends between faces are barely tested. No measured case had a halogen, a precursor or a large ligand, or was on Mo or a compound.", "In all 26 whole reactions that were checked against tabulated enthalpies (of metal halides, carbonyls and RuO₄), all four methods put the way from the gaseous precursor to the film too far uphill, by a mean 1.6 to 1.9 eV a molecule (47% to 57% of the mean size). Their spread doesn't show this error, and how it's shared among the steps is unknown.", "That check is of clean faces. Among spectators only two values were checked, water's binding among O on Ru and CO's barrier to burning among O on Rh (with 0.44 of a layer, against the measured 0.5), and the mean absolute error was 0.18 eV (20% of the mean size) in rev-vdW-DF2, 0.33 (37%) in r²SCAN+rVV10, 0.18 (21%) in optB88-vdW and 0.27 (30%) in RPBE. These are too few for a pass.", "A lower arrangement may exist. A fragment that is no step's reactant has seldom had such a start.", "Of 161 random states and tops on covered faces, a search twice as long from another seed found one lower by over 0.1 eV for 29 (18%), by 1.12 eV at most, and only a higher one for 25. It found one for 1 of the 2 that had none.", "In 14 random cases with no spin in the narrower cells, VASP's r²SCAN+rVV10 gave the saddles' heights over their two ends within 0.008 eV of this program's on average (1.0% of their mean size), and 0.04 eV at worst."], "search": "The learned potential PET-MAD relaxed 56 starts, and then 32 changes to the lowest. The starts brought the free molecule down onto the layer or into a hole in it, or took its poses from the clean face, so a lower form may lie behind a barrier. Another learned potential relaxed the lowest again. DFT relaxed 6 of the proposed structures.", "reaction": "ScI3(g) → ScI3*", "its_energy_eV": {"covered": {"rev-vdW-DF2": -1.14, "r²SCAN+rVV10": -1.35, "optB88-vdW": -1.27, "RPBE": 1.7, "range": "3.05 eV, 223% of their mean size (0.21 eV without RPBE)", "signs": "differ, but only by RPBE's"}, "clean": {"rev-vdW-DF2": -3.6, "r²SCAN+rVV10": -3.71, "optB88-vdW": -3.65, "RPBE": -2.21}}, "rise_from_the_clean_face_eV": {"rev-vdW-DF2": 2.46, "r²SCAN+rVV10": 2.37, "optB88-vdW": 2.38, "RPBE": 3.91, "range": "1.54 eV, 55% of their mean size (0.09 eV without RPBE)", "signs": "agree"}, "in_rev-vdW-DF2": {"bonded": "Sc to 3 Al; I to 1 Sc (×2)", "bonded_on_the_clean_face": "Sc to 3 Al; I to 1 Sc (×3)", "bonds_to_the_slab_Å": {"Sc1–Al(s)": [2.87, 2.91, 2.94], "I2–Sc(s)": [2.92], "I3–Sc(s)": [2.93]}, "own_bonds_Å": {"Sc1–I2": 2.8, "Sc1–I3": 2.78, "Sc1–I4": 2.7}, "bader_charge_e": -0.24, "bader_charges_e": {"Sc1": 1.45, "I2": -0.56, "I3": -0.56, "I4": -0.57}, "work_function_eV": {"the_layer_alone": 3.69, "with_it": 4.46}, "wavenumbers_cm-1": "35 56 63 69 71 79 89 91 102 208 230 274", "to_the_nearest_spectators_Å": ["I2–H(l) 2.71", "I4–H(l) 2.75", "I2–H(l) 2.78"], "structure_Å": "Sc1 0.00 0.00 2.04; I2 0.66 -2.66 2.59; I3 2.29 1.47 2.60; I4 -1.22 0.46 4.41; Al(s) -0.03 1.73 -0.31; Al(s) 1.47 -0.71 -0.41; Al(s) -1.44 -0.77 -0.31; Sc(s) 0.11 -3.22 -0.23; Sc(s) 2.92 1.70 -0.25; H(l) -1.66 -4.05 2.53; H(l) -3.16 2.40 4.17; H(l) 2.78 -4.45 2.31"}, "run_times": ["a search for a fragment's layers with the learned potential PET-MAD (168 atoms): 5,638 s on 16 vCPUs (Intel Xeon).", "anneals by molecular dynamics, and relaxations with a learned potential, and not DFT (116 atoms): 102 s on one shared H100.", "relaxations with a learned potential, and not DFT, 2 runs (116 to 120 atoms): 1 s each on one shared H100.", "rev-vdW-DF2 relaxation of a slab in our DFT code, 11 runs (116 to 120 atoms): 94 to 279 s each on 16 vCPUs (AMD EPYC, Intel Xeon).", "rev-vdW-DF2 single point on a slab in our DFT code, with a search for lower electronic states, 5 runs (116 to 120 atoms): 19 to 227 s each on 16 vCPUs (AMD EPYC, Intel Xeon).", "a search for a fragment's poses with the learned potential PET-MAD (68 atoms): 757 s on 16 vCPUs (AMD EPYC).", "a search for a fragment's poses among spectators with the learned potential PET-MAD (120 atoms): 1,196 s on 16 vCPUs (AMD EPYC).", "r²SCAN+rVV10 single point on a slab in our DFT code, with a search for lower electronic states, 3 runs (116 to 120 atoms): 96 to 147 s each on 16 vCPUs (AMD EPYC).", "optB88-vdW single point on a slab in our DFT code, with a search for lower electronic states, 3 runs (116 to 120 atoms): 36 to 59 s each on 16 vCPUs (AMD EPYC).", "RPBE single point on a slab in our DFT code, with a search for lower electronic states, 3 runs (116 to 120 atoms): 31 to 118 s each on 16 vCPUs (AMD EPYC, Intel Xeon).", "rev-vdW-DF2 force constants of an adsorbate by finite differences in our DFT code (120 atoms): 262 s on 16 vCPUs (AMD EPYC).", "rev-vdW-DF2 relaxation with a molecule's height held in our DFT code, with the learned potential PET-MAD choosing the steps, 2 runs (120 atoms): 282 to 1,013 s each on 16 vCPUs (AMD EPYC, Intel Xeon).", "rev-vdW-DF2 single point on a slab in our DFT code, with a search for lower electronic states (120 atoms): 137 s on 32 vCPUs (AMD EPYC).", "r²SCAN+rVV10 single point on a slab in our DFT code, with a search for lower electronic states (120 atoms): 223 s on 32 vCPUs (Intel Xeon).", "optB88-vdW single point on a slab in our DFT code, with a search for lower electronic states (120 atoms): 130 s on 32 vCPUs (AMD EPYC).", "RPBE single point on a slab in our DFT code, with a search for lower electronic states (120 atoms): 94 s on 32 vCPUs (AMD EPYC)."]}